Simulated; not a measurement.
{"material": "amorphous P₂Si₂O₉ on Ge", "family": "amorphous insulators on silicon, germanium and other cubic channels", "design": {"channel": "Ge", "host": "Si", "guest": "P", "share": 0.5, "nitrogen": 0}, "what": "one periodic stack of amorphous P₂Si₂O₉ and Ge(001), with two interfaces", "formula": "Ge88O115P22Si22", "method": "A stack is periodic, with two abrupt interfaces on Ge(001), and has no native oxide, interlayer, hydrogen or fixed charge. The insulator has just enough extra anions to take the electrons of the faces' cut bonds. The insulator was melted and quenched between the faces by the learned potential PET-MAD, with every mass set to 25 u, under restraints that keep the channel whole, its back bonds free of anions, the anions apart and the film unpolarised. Then r²SCAN relaxed it for up to about eight steps at one k-point, with the channel's inner planes held, and lined up the two sides by the potentials at their atoms. The insulator's edges are medians over 6 cells of the glass alone, which PET-MAD quenched and r²SCAN relaxed. They are from PBE0 with 1/ε∞ of exact exchange, in one snapshot of PET-MAD's zero-point and 300 K vibrations. The channel's edges are HSE06's at r²SCAN's lattice, with the valence edge raised as spin–orbit coupling raises r²SCAN's. The code is our DFT code, but for the channel's lattice and spin–orbit shift and the glass's ε∞, which are VASP's.", "check_against_measurements": {"summary": "This method failed its check, against internal photoemission from one group on 12 channels and photoemission from seven groups on silicon. Between channels, a change in the insulator's conduction edge over the channel's valence edge was 0.68 eV off (root mean square), where 0.5 was allowed and predicting no change gives 0.70. A change of insulator was 0.69 eV off for electrons, against 0.64, and 0.87 for holes, against 0.92. Without silica, both were about twice as far off as predicting no change. Against internal photoemission, the conduction edges of insulators other than silica lay 0.5 eV too low on silicon, on average, and 0.5 eV too high on germanium. Barriers for holes were 0.7 eV too high on average, and Al₂O₃'s and HfO₂'s on silicon 0.9 to 2.3 eV too high. Nine of the alloy channels weren't compared, SiGe among them. The channel's gap, which the barrier for electrons subtracts, is unchecked, as are the density, the permittivity and the bonds.", "properties": {}}, "caveats": ["The potential feels no long-range field, and it sets where the ions near the interface end up, and so the interface's dipole. Melting eight pairs again in r²SCAN moved their mean barriers by up to 0.7 eV, and the standard errors leave that out.", "A stack has a gap if r²SCAN gives it over 0.3 eV at its one k-point. The others are averaged in, and the mean is unsound if they are the majority.", "By our own rule, a cell is partly crystallised if its cations' strongest Bragg peak is over half a perfect crystal's. Glassy ones have 0.15 to 0.4 of it, and some lie between.", "The hybrid's gaps of these glasses can miss those of real films by about 2 eV either way. Silica's is 9.9 eV against a measured 8.9 (Afanas'ev and Stesmans, 2000)."], "this_stack": {"electron_barrier_ev": 3.762, "hole_barrier_ev": 4.823, "r2scan_gap_at_one_k_point_ev": 0.838}, "mean_of_all_stacks": {"electron_barrier_ev": 4.149, "hole_barrier_ev": 4.437, "percent_with_a_gap": 70.0}, "partly_crystallised": false, "strongest_bragg_peak_of_the_cations": 0.277, "mean_atom_of_the_channel_faces": {"bonds_to_insulator_anions": 2.125, "bonds_to_insulator_cations": 0.0, "bonds_along_the_face": 0.0, "share_with_under_four_bonds": 0.0}, "largest_force_left_ev_angstrom": 0.082, "quench_ps": 13.8, "structure_from_learned_potential": {"lattice_angstrom": [[11.361, 0.0, 0.0], [0.0, 11.361, 0.0], [0.0, 0.0, 34.12]], "sites_fractional": [["Ge", 0.0196, 0.0142, 0.4141], ["Ge", 0.2242, 0.2305, 0.4201], ["Ge", 0.9805, 0.5023, 0.4031], ["Ge", 0.2799, 0.7787, 0.4174], ["Ge", 0.4742, 0.9893, 0.4126], ["Ge", 0.7946, 0.2803, 0.4219], ["Ge", 0.5338, 0.5293, 0.423], ["Ge", 0.735, 0.7401, 0.4114], ["Ge", 0.1321, 0.3779, 0.3759], ["Ge", 0.3637, 0.1284, 0.3739], ["Ge", 0.1297, 0.8721, 0.3747], ["Ge", 0.3833, 0.6256, 0.3794], ["Ge", 0.6279, 0.3721, 0.3813], ["Ge", 0.8782, 0.1301, 0.376], ["Ge", 0.6199, 0.8817, 0.3742], ["Ge", 0.8623, 0.6334, 0.3664], ["Ge", 0.0046, 0.253, 0.3334], ["Ge", 0.2473, 0.0001, 0.3321], ["Ge", 0.0025, 0.7532, 0.3321], ["Ge", 0.2565, 0.5032, 0.335], ["Ge", 0.5004, 0.252, 0.3362], ["Ge", 0.7508, 0.0047, 0.3346], ["Ge", 0.5005, 0.7496, 0.3336], ["Ge", 0.7412, 0.4928, 0.3324], ["Ge", 0.125, 0.125, 0.2913], ["Ge", 0.375, 0.375, 0.2913], ["Ge", 0.125, 0.625, 0.2913], ["Ge", 0.375, 0.875, 0.2913], ["Ge", 0.625, 0.125, 0.2913], ["Ge", 0.875, 0.375, 0.2913], ["Ge", 0.625, 0.625, 0.2913], ["Ge", 0.875, 0.875, 0.2913], ["Ge", 0.0, 0.0, 0.2497], ["Ge", 0.25, 0.25, 0.2497], ["Ge", 0.0, 0.5, 0.2497], ["Ge", 0.25, 0.75, 0.2497], ["Ge", 0.5, 0.0, 0.2497], ["Ge", 0.75, 0.25, 0.2497], ["Ge", 0.5, 0.5, 0.2497], ["Ge", 0.75, 0.75, 0.2497], ["Ge", 0.125, 0.375, 0.2081], ["Ge", 0.375, 0.125, 0.2081], ["Ge", 0.125, 0.875, 0.2081], ["Ge", 0.375, 0.625, 0.2081], ["Ge", 0.625, 0.375, 0.2081], ["Ge", 0.875, 0.125, 0.2081], ["Ge", 0.625, 0.875, 0.2081], ["Ge", 0.875, 0.625, 0.2081], ["Ge", 0.0, 0.25, 0.1665], ["Ge", 0.25, 0.0, 0.1665], ["Ge", 0.0, 0.75, 0.1665], ["Ge", 0.25, 0.5, 0.1665], ["Ge", 0.5, 0.25, 0.1665], ["Ge", 0.75, 0.0, 0.1665], ["Ge", 0.5, 0.75, 0.1665], ["Ge", 0.75, 0.5, 0.1665], ["Ge", 0.125, 0.125, 0.1249], ["Ge", 0.375, 0.375, 0.1249], ["Ge", 0.125, 0.625, 0.1249], ["Ge", 0.375, 0.875, 0.1249], ["Ge", 0.625, 0.125, 0.1249], ["Ge", 0.875, 0.375, 0.1249], ["Ge", 0.625, 0.625, 0.1249], ["Ge", 0.875, 0.875, 0.1249], ["Ge", 0.0064, 0.9917, 0.0843], ["Ge", 0.2497, 0.2547, 0.0824], ["Ge", 0.0088, 0.4905, 0.0838], ["Ge", 0.2569, 0.7446, 0.0837], ["Ge", 0.5057, 0.9975, 0.0838], ["Ge", 0.7553, 0.2436, 0.0808], ["Ge", 0.4994, 0.5015, 0.0791], ["Ge", 0.7471, 0.7498, 0.0823], ["Ge", 0.1252, 0.3703, 0.0364], ["Ge", 0.3725, 0.1185, 0.0457], ["Ge", 0.1193, 0.8536, 0.044], ["Ge", 0.3755, 0.6353, 0.0354], ["Ge", 0.6252, 0.3667, 0.0385], ["Ge", 0.8852, 0.1077, 0.0408], ["Ge", 0.6254, 0.8792, 0.0378], ["Ge", 0.8841, 0.6193, 0.0474], ["Ge", 0.0413, 0.1953, 0.9981], ["Ge", 0.2428, 0.9908, 0.0087], ["Ge", 0.9956, 0.7283, 0.9971], ["Ge", 0.2156, 0.5363, 0.9974], ["Ge", 0.4935, 0.2317, 0.0], ["Ge", 0.8045, 0.9436, 0.9968], ["Ge", 0.4606, 0.8008, 0.9923], ["Ge", 0.7701, 0.4921, 0.0054], ["O", 0.3859, 0.5346, 0.7239], ["O", 0.8305, 0.8383, 0.7207], ["O", 0.5282, 0.4368, 0.5487], ["Si", 0.8192, 0.3402, 0.5078], ["O", 0.8073, 0.2427, 0.4726], ["O", 0.6255, 0.8909, 0.8933], ["O", 0.5508, 0.6693, 0.6667], ["Si", 0.5189, 0.3859, 0.5923], ["O", 0.8159, 0.4147, 0.7059], ["O", 0.8593, 0.4334, 0.9669], ["O", 0.3845, 0.3561, 0.602], ["O", 0.5005, 0.4906, 0.472], ["O", 0.8671, 0.0418, 0.7974], ["O", 0.1381, 0.6226, 0.6214], ["Si", 0.4576, 0.6536, 0.8296], ["P", 0.7649, 0.6999, 0.9525], ["O", 0.0413, 0.9952, 0.846], ["O", 0.9461, 0.8815, 0.9886], ["Si", 0.5553, 0.1825, 0.7476], ["O", 0.7814, 0.7449, 0.5782], ["O", 0.9535, 0.4036, 0.829], ["P", 0.1489, 0.0173, 0.8163], ["O", 0.23, 0.9054, 0.8222], ["Si", 0.8922, 0.0624, 0.6254], ["O", 0.0236, 0.5749, 0.5608], ["O", 0.4031, 0.2914, 0.9615], ["O", 0.2756, 0.4717, 0.9524], ["O", 0.0161, 0.3114, 0.7466], ["Si", 0.6897, 0.9958, 0.8712], ["O", 0.4249, 0.8766, 0.6563], ["O", 0.607, 0.0631, 0.5131], ["O", 0.8645, 0.3424, 0.8937], ["O", 0.0351, 0.0883, 0.6285], ["O", 0.5674, 0.3962, 0.8429], ["P", 0.9148, 0.0531, 0.8366], ["O", 0.7886, 0.2612, 0.5476], ["O", 0.5922, 0.8717, 0.4724], ["O", 0.1691, 0.2933, 0.8792], ["O", 0.1631, 0.1256, 0.5147], ["Si", 0.5738, 0.9652, 0.7901], ["O", 0.5038, 0.7022, 0.871], ["O", 0.6829, 0.42, 0.7717], ["P", 0.3837, 0.0059, 0.643], ["Si", 0.43, 0.4078, 0.8543], ["O", 0.9435, 0.1841, 0.8513], ["O", 0.0413, 0.5999, 0.4397], ["O", 0.1879, 0.1753, 0.6722], ["O", 0.8968, 0.679, 0.9518], ["Si", 0.3116, 0.1998, 0.7044], ["Si", 0.0616, 0.4667, 0.5315], ["O", 0.6045, 0.663, 0.5422], ["O", 0.7765, 0.0394, 0.9536], ["O", 0.2191, 0.7095, 0.4613], ["P", 0.6843, 0.1304, 0.9429], ["O", 0.6225, 0.2819, 0.5968], ["Si", 0.5163, 0.1425, 0.4866], ["O", 0.9016, 0.632, 0.711], ["O", 0.2058, 0.7107, 0.5568], ["O", 0.2154, 0.4188, 0.7504], ["Si", 0.8862, 0.818, 0.5998], ["O", 0.6547, 0.1135, 0.8989], ["O", 0.4518, 0.0471, 0.6095], ["Si", 0.8672, 0.3179, 0.9403], ["Si", 0.8686, 0.5238, 0.6814], ["O", 0.3827, 0.1087, 0.4985], ["O", 0.9775, 0.9516, 0.4602], ["O", 0.1431, 0.3758, 0.5536], ["Si", 0.7967, 0.8833, 0.6772], ["O", 0.7624, 0.2856, 0.8322], ["Si", 0.6482, 0.3374, 0.8093], ["P", 0.8891, 0.8683, 0.4808], ["P", 0.2713, 0.191, 0.5076], ["O", 0.2437, 0.5081, 0.4313], ["O", 0.8618, 0.797, 0.6463], ["O", 0.9344, 0.8044, 0.5146], ["O", 0.241, 0.996, 0.6335], ["O", 0.4182, 0.4121, 0.9015], ["O", 0.2297, 0.1146, 0.8376], ["O", 0.194, 0.5193, 0.6864], ["O", 0.3224, 0.3414, 0.6904], ["O", 0.8344, 0.9991, 0.87], ["O", 0.1546, 0.2944, 0.8047], ["P", 0.6155, 0.5502, 0.6611], ["O", 0.8773, 0.9594, 0.5929], ["P", 0.1383, 0.3026, 0.7583], ["O", 0.383, 0.085, 0.6802], ["O", 0.4993, 0.764, 0.9437], ["O", 0.884, 0.4075, 0.4283], ["O", 0.7001, 0.6153, 0.9812], ["O", 0.5739, 0.1225, 0.9685], ["O", 0.549, 0.2768, 0.4935], ["P", 0.8765, 0.7259, 0.7433], ["O", 0.8127, 0.3964, 0.6068], ["O", 0.9827, 0.4922, 0.6566], ["O", 0.7014, 0.6808, 0.9125], ["P", 0.2212, 0.2551, 0.8425], ["O", 0.7869, 0.9611, 0.4934], ["O", 0.016, 0.7731, 0.5903], ["O", 0.6468, 0.2547, 0.7194], ["O", 0.1168, 0.1229, 0.4308], ["O", 0.7136, 0.4349, 0.5021], ["O", 0.9749, 0.235, 0.9523], ["O", 0.3068, 0.8674, 0.7507], ["O", 0.424, 0.2039, 0.7354], ["O", 0.3503, 0.9094, 0.9805], ["O", 0.8115, 0.1739, 0.6131], ["P", 0.2893, 0.4579, 0.7127], ["O", 0.3532, 0.2975, 0.8369], ["O", 0.8334, 0.7889, 0.4487], ["O", 0.9695, 0.7494, 0.7709], ["P", 0.3327, 0.8646, 0.7922], ["Si", 0.5804, 0.761, 0.9053], ["P", 0.6502, 0.7589, 0.5654], ["Si", 0.5715, 0.4147, 0.5043], ["O", 0.9447, 0.4057, 0.5135], ["O", 0.7554, 0.6729, 0.7621], ["Si", 0.2477, 0.3242, 0.5835], ["O", 0.1559, 0.0988, 0.9821], ["O", 0.6225, 0.8378, 0.7756], ["O", 0.5631, 0.4895, 0.6251], ["O", 0.215, 0.2036, 0.7409], ["O", 0.1103, 0.0425, 0.777], ["Si", 0.123, 0.4991, 0.6455], ["O", 0.6546, 0.8772, 0.6714], ["Si", 0.5505, 0.8074, 0.6495], ["O", 0.3694, 0.8937, 0.4358], ["O", 0.5731, 0.2304, 0.792], ["O", 0.1461, 0.5281, 0.498], ["O", 0.4957, 0.4928, 0.9664], ["P", 0.653, 0.9385, 0.503], ["O", 0.6507, 0.8849, 0.5454], ["O", 0.1133, 0.6383, 0.9772], ["O", 0.7354, 0.2549, 0.9484], ["O", 0.749, 0.5753, 0.6564], ["O", 0.3624, 0.7422, 0.8104], ["P", 0.1678, 0.1161, 0.6333], ["O", 0.6476, 0.6318, 0.4334], ["O", 0.6377, 0.0166, 0.8285], ["P", 0.1054, 0.6727, 0.5798], ["O", 0.3894, 0.531, 0.8352], ["P", 0.6799, 0.729, 0.7966], ["O", 0.6004, 0.4748, 0.6982], ["P", 0.4032, 0.4235, 0.9468], ["Si", 0.6898, 0.3888, 0.7253], ["O", 0.5872, 0.044, 0.7514], ["O", 0.3198, 0.2708, 0.5408], ["P", 0.1678, 0.582, 0.4573], ["O", 0.7323, 0.825, 0.9645], ["P", 0.8878, 0.3137, 0.8493], ["O", 0.2098, 0.186, 0.5982], ["O", 0.5409, 0.1029, 0.4417], ["O", 0.1782, 0.3921, 0.6223], ["O", 0.2697, 0.272, 0.4685], ["O", 0.5738, 0.6408, 0.8008], ["P", 0.7621, 0.2871, 0.5919], ["O", 0.4377, 0.9475, 0.8052], ["O", 0.8444, 0.0151, 0.6675], ["O", 0.5779, 0.7899, 0.6034], ["O", 0.742, 0.7588, 0.8326]]}, "structure_after_r2scan": {"lattice_angstrom": [[11.361, 0.0, 0.0], [0.0, 11.361, 0.0], [0.0, 0.0, 34.12]], "sites_fractional": [["Ge", 0.0207, 0.014, 0.4147], ["Ge", 0.2252, 0.2297, 0.4188], ["Ge", 0.9803, 0.499, 0.4025], ["Ge", 0.2809, 0.7777, 0.4174], ["Ge", 0.475, 0.987, 0.4119], ["Ge", 0.7941, 0.2795, 0.4203], ["Ge", 0.537, 0.5308, 0.4225], ["Ge", 0.7351, 0.7375, 0.4098], ["Ge", 0.1334, 0.3777, 0.3757], ["Ge", 0.3648, 0.1268, 0.3738], ["Ge", 0.1292, 0.8712, 0.3759], ["Ge", 0.3856, 0.6265, 0.3799], ["Ge", 0.628, 0.3728, 0.3817], ["Ge", 0.878, 0.127, 0.3766], ["Ge", 0.6201, 0.8795, 0.3738], ["Ge", 0.8639, 0.6315, 0.3659], ["Ge", 0.0046, 0.2515, 0.3335], ["Ge", 0.2463, 0.9989, 0.3321], ["Ge", 0.0032, 0.7538, 0.3317], ["Ge", 0.2578, 0.5041, 0.3347], ["Ge", 0.5007, 0.2517, 0.3355], ["Ge", 0.7505, 0.0036, 0.334], ["Ge", 0.5, 0.7489, 0.3329], ["Ge", 0.7411, 0.4919, 0.3319], ["Ge", 0.125, 0.125, 0.2913], ["Ge", 0.375, 0.375, 0.2913], ["Ge", 0.125, 0.625, 0.2913], ["Ge", 0.375, 0.875, 0.2913], ["Ge", 0.625, 0.125, 0.2913], ["Ge", 0.875, 0.375, 0.2913], ["Ge", 0.625, 0.625, 0.2913], ["Ge", 0.875, 0.875, 0.2913], ["Ge", 0.0, 0.0, 0.2497], ["Ge", 0.25, 0.25, 0.2497], ["Ge", 0.0, 0.5, 0.2497], ["Ge", 0.25, 0.75, 0.2497], ["Ge", 0.5, 0.0, 0.2497], ["Ge", 0.75, 0.25, 0.2497], ["Ge", 0.5, 0.5, 0.2497], ["Ge", 0.75, 0.75, 0.2497], ["Ge", 0.125, 0.375, 0.2081], ["Ge", 0.375, 0.125, 0.2081], ["Ge", 0.125, 0.875, 0.2081], ["Ge", 0.375, 0.625, 0.2081], ["Ge", 0.625, 0.375, 0.2081], ["Ge", 0.875, 0.125, 0.2081], ["Ge", 0.625, 0.875, 0.2081], ["Ge", 0.875, 0.625, 0.2081], ["Ge", 0.0, 0.25, 0.1665], ["Ge", 0.25, 0.0, 0.1665], ["Ge", 0.0, 0.75, 0.1665], ["Ge", 0.25, 0.5, 0.1665], ["Ge", 0.5, 0.25, 0.1665], ["Ge", 0.75, 0.0, 0.1665], ["Ge", 0.5, 0.75, 0.1665], ["Ge", 0.75, 0.5, 0.1665], ["Ge", 0.125, 0.125, 0.1249], ["Ge", 0.375, 0.375, 0.1249], ["Ge", 0.125, 0.625, 0.1249], ["Ge", 0.375, 0.875, 0.1249], ["Ge", 0.625, 0.125, 0.1249], ["Ge", 0.875, 0.375, 0.1249], ["Ge", 0.625, 0.625, 0.1249], ["Ge", 0.875, 0.875, 0.1249], ["Ge", 0.0024, 0.9949, 0.0842], ["Ge", 0.2483, 0.2568, 0.0824], ["Ge", 0.0077, 0.4908, 0.0836], ["Ge", 0.2534, 0.7473, 0.0839], ["Ge", 0.5043, 0.9993, 0.0839], ["Ge", 0.7535, 0.2438, 0.0809], ["Ge", 0.4969, 0.5021, 0.0797], ["Ge", 0.7439, 0.7511, 0.0826], ["Ge", 0.1231, 0.3699, 0.035], ["Ge", 0.3703, 0.1198, 0.0456], ["Ge", 0.115, 0.8561, 0.0442], ["Ge", 0.3704, 0.6342, 0.0361], ["Ge", 0.6206, 0.3664, 0.0386], ["Ge", 0.8789, 0.108, 0.0396], ["Ge", 0.6192, 0.8781, 0.0377], ["Ge", 0.8802, 0.6204, 0.0475], ["Ge", 0.0359, 0.1949, 0.998], ["Ge", 0.2396, 0.9921, 0.0097], ["Ge", 0.9892, 0.7307, 0.9982], ["Ge", 0.2118, 0.5382, 0.9971], ["Ge", 0.4866, 0.2366, 0.0002], ["Ge", 0.7914, 0.9448, 0.997], ["Ge", 0.4538, 0.7985, 0.9942], ["Ge", 0.764, 0.4921, 0.0069], ["O", 0.3851, 0.5286, 0.7182], ["O", 0.8136, 0.8327, 0.7201], ["O", 0.5252, 0.4336, 0.5482], ["Si", 0.8159, 0.3363, 0.5066], ["O", 0.803, 0.2403, 0.4714], ["O", 0.6074, 0.8812, 0.8937], ["O", 0.5465, 0.6595, 0.6648], ["Si", 0.5139, 0.3774, 0.5909], ["O", 0.8143, 0.4122, 0.7081], ["O", 0.853, 0.4261, 0.9699], ["O", 0.379, 0.3493, 0.6011], ["O", 0.4999, 0.4883, 0.4711], ["O", 0.8386, 0.0736, 0.7964], ["O", 0.1363, 0.6137, 0.6209], ["Si", 0.4367, 0.6485, 0.8323], ["P", 0.7576, 0.6976, 0.9531], ["O", 0.0139, 0.0007, 0.8408], ["O", 0.9337, 0.8824, 0.9899], ["Si", 0.5574, 0.1758, 0.7468], ["O", 0.7795, 0.7347, 0.5796], ["O", 0.9298, 0.3853, 0.8228], ["P", 0.1206, 0.0137, 0.8103], ["O", 0.2002, 0.9021, 0.8187], ["Si", 0.8885, 0.0543, 0.6244], ["O", 0.0226, 0.5665, 0.5603], ["O", 0.3826, 0.3005, 0.9663], ["O", 0.2726, 0.4843, 0.9506], ["O", 0.03, 0.3092, 0.7295], ["Si", 0.6651, 0.9848, 0.8696], ["O", 0.4203, 0.8638, 0.6534], ["O", 0.609, 0.0603, 0.5136], ["O", 0.8726, 0.3629, 0.8946], ["O", 0.0319, 0.0799, 0.6285], ["O", 0.5326, 0.394, 0.8384], ["P", 0.886, 0.0602, 0.8356], ["O", 0.7864, 0.2579, 0.5469], ["O", 0.5957, 0.8687, 0.4727], ["O", 0.1358, 0.2864, 0.8714], ["O", 0.1664, 0.1156, 0.5128], ["Si", 0.5453, 0.9571, 0.7875], ["O", 0.4928, 0.6878, 0.8731], ["O", 0.6729, 0.4137, 0.7727], ["P", 0.3803, 0.9951, 0.6427], ["Si", 0.3976, 0.4015, 0.852], ["O", 0.9055, 0.1807, 0.8588], ["O", 0.0412, 0.5992, 0.4386], ["O", 0.1897, 0.1665, 0.6701], ["O", 0.8893, 0.6776, 0.9522], ["Si", 0.3141, 0.1898, 0.7019], ["Si", 0.0599, 0.4609, 0.5298], ["O", 0.611, 0.6595, 0.5375], ["O", 0.7621, 0.0391, 0.9524], ["O", 0.2192, 0.7071, 0.4613], ["P", 0.6739, 0.131, 0.9398], ["O", 0.6172, 0.2726, 0.5951], ["Si", 0.5193, 0.139, 0.4861], ["O", 0.8889, 0.6281, 0.7125], ["O", 0.2066, 0.7011, 0.5569], ["O", 0.2257, 0.406, 0.7486], ["Si", 0.886, 0.8084, 0.5997], ["O", 0.6381, 0.1052, 0.8965], ["O", 0.4511, 0.0454, 0.6114], ["Si", 0.8634, 0.3188, 0.94], ["Si", 0.8632, 0.5194, 0.682], ["O", 0.386, 0.1031, 0.4976], ["O", 0.9862, 0.9541, 0.4625], ["O", 0.1418, 0.3691, 0.5514], ["Si", 0.7919, 0.8755, 0.6754], ["O", 0.7324, 0.3013, 0.8418], ["Si", 0.6299, 0.335, 0.8103], ["P", 0.8905, 0.8699, 0.4784], ["P", 0.2732, 0.1833, 0.506], ["O", 0.2431, 0.5056, 0.4312], ["O", 0.8648, 0.7889, 0.6466], ["O", 0.9227, 0.7939, 0.5112], ["O", 0.2387, 0.9871, 0.6315], ["O", 0.3816, 0.3798, 0.8985], ["O", 0.2047, 0.1113, 0.8299], ["O", 0.1873, 0.5062, 0.6853], ["O", 0.3203, 0.3317, 0.6869], ["O", 0.8095, 0.9848, 0.8647], ["O", 0.1243, 0.2862, 0.7969], ["P", 0.6111, 0.5395, 0.6606], ["O", 0.8763, 0.9494, 0.5926], ["P", 0.1393, 0.2942, 0.7507], ["O", 0.3766, 0.0649, 0.682], ["O", 0.4895, 0.7549, 0.9458], ["O", 0.8842, 0.4052, 0.4282], ["O", 0.6929, 0.6119, 0.9813], ["O", 0.5639, 0.1348, 0.9655], ["O", 0.5483, 0.2739, 0.4934], ["P", 0.8533, 0.7206, 0.744], ["O", 0.8058, 0.386, 0.6083], ["O", 0.9764, 0.4916, 0.6566], ["O", 0.694, 0.6768, 0.913], ["P", 0.1922, 0.2509, 0.8352], ["O", 0.7897, 0.9633, 0.4921], ["O", 0.0147, 0.7637, 0.5893], ["O", 0.6546, 0.246, 0.7204], ["O", 0.1121, 0.1292, 0.4295], ["O", 0.7117, 0.4324, 0.5021], ["O", 0.968, 0.2316, 0.9518], ["O", 0.2739, 0.8288, 0.7505], ["O", 0.4311, 0.2048, 0.7309], ["O", 0.3444, 0.9063, 0.9816], ["O", 0.8069, 0.1637, 0.6112], ["P", 0.2894, 0.4484, 0.7091], ["O", 0.3216, 0.2977, 0.8297], ["O", 0.8404, 0.8079, 0.4414], ["O", 0.9371, 0.7434, 0.7749], ["P", 0.3053, 0.8544, 0.7906], ["Si", 0.5685, 0.7501, 0.9071], ["P", 0.6525, 0.7521, 0.5629], ["Si", 0.5696, 0.4126, 0.5036], ["O", 0.9423, 0.4002, 0.5125], ["O", 0.7261, 0.6683, 0.7592], ["Si", 0.2434, 0.3157, 0.5817], ["O", 0.149, 0.0959, 0.9825], ["O", 0.5851, 0.8256, 0.7743], ["O", 0.5588, 0.4772, 0.6252], ["O", 0.2216, 0.1901, 0.74], ["O", 0.0832, 0.0331, 0.7704], ["Si", 0.1162, 0.4898, 0.6442], ["O", 0.6513, 0.8669, 0.6667], ["Si", 0.5464, 0.7955, 0.6459], ["O", 0.37, 0.8932, 0.4357], ["O", 0.571, 0.2195, 0.7919], ["O", 0.1433, 0.5253, 0.497], ["O", 0.5002, 0.4851, 0.9516], ["P", 0.6573, 0.9371, 0.5027], ["O", 0.6602, 0.8809, 0.5452], ["O", 0.1075, 0.6396, 0.9783], ["O", 0.7311, 0.2538, 0.9409], ["O", 0.7442, 0.5664, 0.6563], ["O", 0.3483, 0.75, 0.8167], ["P", 0.165, 0.1073, 0.6316], ["O", 0.6529, 0.6299, 0.4345], ["O", 0.6033, 0.0003, 0.8279], ["P", 0.1048, 0.6635, 0.5792], ["O", 0.3584, 0.5316, 0.8379], ["P", 0.6502, 0.7201, 0.7945], ["O", 0.598, 0.4649, 0.698], ["P", 0.3915, 0.4203, 0.9428], ["Si", 0.6881, 0.3825, 0.7263], ["O", 0.5785, 0.0353, 0.7501], ["O", 0.3184, 0.2621, 0.5402], ["P", 0.167, 0.5807, 0.4564], ["O", 0.723, 0.8222, 0.9648], ["P", 0.867, 0.3162, 0.8515], ["O", 0.2032, 0.1773, 0.5963], ["O", 0.5451, 0.0985, 0.4416], ["O", 0.1687, 0.3821, 0.6206], ["O", 0.2723, 0.2668, 0.4679], ["O", 0.5464, 0.6298, 0.8007], ["P", 0.7571, 0.279, 0.591], ["O", 0.4029, 0.9524, 0.7962], ["O", 0.8389, 0.0077, 0.6664], ["O", 0.5717, 0.7773, 0.5998], ["O", 0.715, 0.7522, 0.8298]]}, "definitions": "The barrier for holes is the channel's valence edge less the insulator's, and that for electrons is the insulator's conduction edge less the channel's. By our own rule, the glass's valence edge passes over one filled level for every 20 anions, which in oxides usually puts it 0.2 to 0.7 eV under the highest, and with nitrogen can put it further. Its conduction edge passes over up to as many empty levels that are spread over fewer than ten atoms.", "run_times": ["r²SCAN and HSE06 on the channel's crystal in our DFT code (8 atoms): 44 s on 16 vCPUs (Intel Xeon).", "melt, quench and vibrations of the glass with PET-MAD, 6 runs (117 atoms): 1,514 to 3,008 s each on 4 vCPUs (AMD EPYC, Intel Xeon).", "r²SCAN relaxation of the glass in our DFT code, 6 runs (117 atoms): 183 to 1,057 s each on 16 vCPUs (AMD EPYC).", "levels of the glass in our DFT code, once with HSE06 and twice with dielectric-dependent PBE0, 6 runs (117 atoms): 254 to 480 s each on 16 vCPUs (AMD EPYC).", "melt and quench of the insulator on the channel with PET-MAD, 10 runs (247 atoms): 1,294 to 3,708 s each on 16 vCPUs (AMD EPYC).", "r²SCAN relaxation of the stack in our DFT code, 10 runs (247 atoms): 324 to 929 s each on 16 vCPUs (AMD EPYC, Intel Xeon)."]}